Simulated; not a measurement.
{"formula": "MgH4C4O6", "space_group": "I222", "property": "dielectric response", "method": {"name": "r²SCAN perturbation theory, at 0 K", "program": "dft"}, "notes": ["Harmonic stretches of bonds to H lie several per cent above the real ones.", "Any group that turns in the real crystal, and would add to the static permittivity, is held here in one orientation.", "The indices and the reflectance, at normal incidence, hold well below the gap and above the vibrations, and the polarisability is by Clausius and Mossotti's relation. A single permittivity is a mean over directions, and the single index and the reflectance follow from the mean electronic permittivity. The principal indices are listed lowest first, and the birefringence is their spread.", "Tensors have x along a and y in the plane of a and b, and a Born tensor is that of the atom at its site's listed position, with a row for each direction of the field. An element's sites are numbered in the structure's order.", "The listed frequencies are harmonic, at Γ and transverse, with each degenerate set given once. Stability away from Γ wasn't calculated.", "The static permittivity is for a cell that keeps its shape, so it leaves out any part from a piezoelectric strain.", "The remaining notes are on the crystal's structure and ground state.", "Another structure of this formula may hold other molecules, as an isomer does, and then isn't a form of the same compound.", "The gap in r²SCAN is typically 20 to 30% too narrow, by our tests."], "caution": "The crystal's structure or ground state is in some doubt; see the notes after the results.", "values": {"static_permittivity": 4.37, "electronic_permittivity": 2.55, "ionic_permittivity": 1.82, "refractive_index": 1.6, "principal_refractive_indices": [1.574, 1.597, 1.619], "birefringence": 0.045, "reflectance_below_the_gap": 0.053, "electronic_polarisability_Å3_per_formula_unit": 10.8, "static_permittivity_tensor": [[4.32, 0, 0], [0, 4.7, 0], [0, 0, 4.08]], "electronic_permittivity_tensor": [[2.55, 0, 0], [0, 2.62, 0], [0, 0, 2.48]], "born_charges_e": [{"site": "Mg", "mean": 2.23, "tensor": [[1.87, 0.14, 0], [0.12, 2.72, 0], [0, 0, 2.1]]}, {"site": "H1", "mean": 0.11, "tensor": [[0.04, 0.08, -0.01], [0.02, 0.14, 0.03], [0, 0.04, 0.13]]}, {"site": "H2", "mean": 0.55, "tensor": [[0.96, 0.05, -0.25], [0.06, 0.23, -0.04], [-0.14, -0.05, 0.45]]}, {"site": "C1", "mean": 0.36, "tensor": [[0.36, -0.56, 0.33], [-0.44, 0.51, -0.23], [0.48, -0.19, 0.21]]}, {"site": "C2", "mean": 1.6, "tensor": [[1.36, 0.11, -0.59], [0.2, 2.46, 0.35], [-0.97, 0.16, 0.99]]}, {"site": "O1", "mean": -0.99, "tensor": [[-1.18, 0.36, -0.21], [0.28, -0.91, 0.2], [-0.15, 0.29, -0.87]]}, {"site": "O2", "mean": -1.35, "tensor": [[-1.15, -0.42, -0.33], [-0.67, -1.95, -0.24], [-0.38, -0.17, -0.94]]}, {"site": "O3", "mean": -1.4, "tensor": [[-1.32, 0.11, -0.15], [0.29, -1.85, 0.5], [-0.32, 0.35, -1.03]]}], "infrared_active_frequencies_cm-1": [112, 122, 129, 146, 155, 170, 174, 190, 202, 203, 228, 229, 260, 264, 305, 325, 337, 349, 368, 372, 393, 402, 416, 482, 495, 545, 596, 614, 633, 646, 660, 729, 759, 759, 816, 828, 836, 889, 939, 944, 1019, 1042, 1044, 1075, 1248, 1250, 1254, 1290, 1299, 1307, 1389, 1391, 1394, 1429, 1430, 1460, 1615, 1630, 1700, 3090, 3091, 3095, 3525, 3526, 3529], "permittivity_that_each_adds": [0.1, 0.0, 0.0, 0.23, 0.0, 0.02, 0.0, 0.03, 0.04, 0.13, 0.0, 0.01, 0.02, 0.0, 0.02, 0.09, 0.15, 0.01, 0.2, 0.0, 0.22, 0.0, 0.09, 0.05, 0.01, 0.02, 0.0, 0.06, 0.04, 0.0, 0.02, 0.0, 0.03, 0.0, 0.0, 0.0, 0.0, 0.0, 0.0, 0.0, 0.0, 0.0, 0.01, 0.02, 0.0, 0.0, 0.0, 0.01, 0.0, 0.0, 0.0, 0.02, 0.02, 0.01, 0.01, 0.01, 0.0, 0.08, 0.0, 0.0, 0.0, 0.0, 0.0, 0.0, 0.02], "other_optical_frequencies_cm-1": [92, 122, 200, 223, 280, 312, 365, 419, 551, 636, 739, 823, 891, 1018, 1083, 1267, 1306, 1398, 1454, 1633, 3093, 3526], "highest_polar_longitudinal_frequency_cm-1": 3570}, "structure": {"cell": {"a": 5.014, "b": 9.224, "c": 11.443}, "sites": [["Mg", "4i", 0, 0, 0.2143], ["H", "8k", 0.1712, 0.3632, 0.0775], ["H", "8k", 0.13, 0.3402, 0.6188], ["C", "8k", 0.0478, 0.2673, 0.0639], ["C", "8k", 0.195, 0.2774, 0.8571], ["O", "8k", 0.192, 0.1372, 0.0895], ["O", "8k", 0.1977, 0.1014, 0.3466], ["O", "8k", 0.2194, 0.3392, 0.3117]], "relaxed_in": "r²SCAN", "starting_structure": "a measured one from the Crystallography Open Database"}, "ground_state": {"method": "r²SCAN", "program": "dft", "energy_above_hull_meV_per_atom": 146, "magnetic_order": "none"}, "notes_on_the_results": {"notes": ["Of the 1.82 that the ions add to the mean permittivity, 0.23 comes from the vibration at 146 cm⁻¹ (kinetic energy 81% O), 0.22 from that at 393 cm⁻¹ (70% O and 22% Mg) and 0.20 from that at 368 cm⁻¹ (47% Mg and 42% O). The lowest vibration that adds 0.1 or more is at 112 cm⁻¹ (81% O and 11% Mg), and adds 0.10. The polar vibrations' mean frequency, weighted by what each adds and taken over inverse squares, is 239 cm⁻¹.", "The lowest optical vibration's kinetic energy is 67% O, 20% C and 13% Mg, and the highest one's 94% H.", "The remaining notes are on the crystal's structure and ground state.", "Its volume ends 7% smaller than in the measured structure from which it began, which is beyond the usual error.", "Another structure of this formula, a measured one (COD 4504376) in space group C2/c, lies 9 meV per atom below the crystal."], "on_the_method": {"known_error": "In our tests against measurements, in r²SCAN, electronic permittivities of main-group and closed-shell compounds were typically 4% too high (65 crystals), and static ones under 20 were 4% off (85, mostly measured at room temperature), but no tested crystal was molecular or hydrogen-bonded."}}, "run_times": {"this_property": ["r²SCAN DFPT Γ-point phonons, permittivity and Born charges with their ground state (30 atoms, 45 k-points, further k-points of its own for the field's response): 72 s on 16 vCPUs (Intel Xeon)."]}}